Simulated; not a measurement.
{"formula": "Ga2CrVO6", "space_group": "R3", "property": "relaxed structure and formation energy", "method": {"name": "r²SCAN+U (U = 1 eV on Cr and 1 eV on V)", "program": "dft", "known_error": "On oxides and halides with a U in our tests, it missed measured formation enthalpies by 0.03 eV per atom and volumes by 1% on average. Its competing phases and elements may have used any of our builds. Put on one zero, their energies agreed within 0.13 meV per atom in nine of ten, but about one magnetic run in fifty ended in another state."}, "notes": ["A learned potential took the relaxation's first steps, and DFT finished it. No distortion of lower symmetry was looked for, except any that an order of spins or orbitals brings, so the crystal may be unstable against one.", "The hull is built from a list of measured and predicted phases of these elements, in the same method. Most of those were relaxed by a learned potential and then loosely by DFT, which in a few left the potential's cell as it was.", "The energies of the metals with a U, and of O₂, F₂ and Cl₂, each have a shift that is fitted to measured formation enthalpies.", "A label such as Ga1 counts that element's sites, in the structure's order.", "Our list of phases has no other structure of this formula, so none was compared.", "In our tests on oxides, the gap in r²SCAN with a U missed measured ones by 0.5 eV on average, and was about as often too wide as too narrow.", "r²SCAN+U can choose the wrong magnetic order, or give one to a crystal that really has none."], "caution": "Some of these results are doubtful; see the notes after them.", "structure": {"cell": {"a": 5.021, "c": 13.543}, "sites": [["Ga", "3a", 0, 0, 0], ["Ga", "3a", 0, 0, 0.4977], ["Cr", "3a", 0, 0, 0.7038], ["V", "3a", 0, 0, 0.2074], ["O", "9b", 0.0012, 0.3055, 0.1064], ["O", "9b", 0.0053, 0.7001, 0.6073]], "relaxed_in": "r²SCAN+U (U = 1 eV on Cr and 1 eV on V)", "before_relaxation": {"source": "a calculated one from the Alexandria database", "space_group": "R3", "cell": {"a": 5.101, "c": 13.766}, "sites": [["Ga", "3a", 0, 0, 0], ["Ga", "3a", 0, 0, 0.4981], ["Cr", "3a", 0, 0, 0.7051], ["V", "3a", 0, 0, 0.2081], ["O", "9b", 0.0019, 0.3054, 0.1078], ["O", "9b", 0.0054, 0.7002, 0.6087]]}}, "values": {"formation_energy_eV_per_atom": -2.283, "energy_above_hull_meV_per_atom": 33, "band_gap_eV": 1.54, "gap_is_direct": false, "least_direct_gap_eV": 1.57, "density_g_per_cm3": 5.7, "volume_Å3_per_atom": 9.86, "magnetic_order": "ferromagnetic", "kind_of_order_is_decided_in_this_method": true, "net_moment_μB_per_formula_unit": 5.0, "dimensions_of_bonding": 3, "is_polar": true, "nearest_neighbours_Å": {"Ga–O": 1.91, "Cr–O": 1.99, "V–O": 1.99}, "neighbours": {"Ga1": "6 O (3 at 1.91 and 3 at 2.10 Å) [GaO₆ octahedron, angles 78 to 104°]", "Ga2": "6 O (3 at 1.91 and 3 at 2.12 Å)", "Cr": "6 O (3 at 1.99 and 3 at 2.00 Å) [CrO₆ octahedron, angles 82 to 100°]", "V": "6 O (3 at 1.99 and 3 at 2.05 Å) [VO₆ octahedron, angles 80 to 101°]", "O1": "2 Ga at 1.91 and 2.10 Å, 1 Cr at 1.99 Å and 1 V at 2.05 Å", "O2": "2 Ga at 1.91 and 2.12 Å, 1 V at 1.99 Å and 1 Cr at 2.00 Å"}, "shortest_distances_of_other_pairs_Å": {"Ga–Cr": 2.79, "Ga–V": 2.81, "Cr–V": 3.64, "Ga–Ga": 3.66}, "lowest_mixture_of_other_formulas": [{"formula": "GaVO3", "space_group": "C2/c", "share_of_atoms": 0.5, "formation_energy_eV_per_atom": -2.356, "structure_is_from": "our own calculations"}, {"formula": "Cr2O3", "space_group": "R-3c", "share_of_atoms": 0.25, "formation_energy_eV_per_atom": -2.375, "structure_is_from": "the Materials Project"}, {"formula": "Ga2O3", "space_group": "C2/m", "share_of_atoms": 0.25, "formation_energy_eV_per_atom": -2.176, "structure_is_from": "the Materials Project"}], "energy_above_that_mixture_meV_per_atom": 33}, "notes_on_the_results": {"notes": ["Through its 6 O, Ga1 shares a face with 1 V, edges with 3 Cr, and corners with 6 Ga (Ga–O–Ga 131 to 132°) and 3 V. Through its 6 O, Ga2 shares a face with 1 Cr, edges with 3 V, and corners with 6 Ga (Ga–O–Ga 131 to 132°) and 3 Cr. Through its 6 O, Cr shares a face with 1 Ga, edges with 3 Ga, and corners with 3 Ga and 6 V. Through its 6 O, V shares a face with 1 Ga, edges with 3 Ga, and corners with 3 Ga and 6 Cr.", "The formation energy is relative to α-Ga, Cr's fitted energy, V's fitted energy and O₂'s fitted energy.", "Occupations of the d shells' natural orbitals, out of 1 for each spin, with U = 1 eV on Cr and 1 eV on V: Cr, majority 0.99, 0.98 × 2, 0.32 × 2 and minority 0.23 × 2, 0.08 × 3; V, majority 0.98 × 2, 0.25 × 2, 0.12 and minority 0.21 × 2, 0.09, 0.07 × 2.", "The electrons with a U may settle in several states, and this is the lowest that a search found in this cell.", "The band gap is indirect, from a point near k = (0, 0, 1.09) to the zone-boundary point k = (0.5, 0, 0.5). Both edges of the gap belong to the majority spin. The least direct gap within one spin lies at the zone-boundary point k = (0.5, 0, 0.5). Here k is in the reciprocal axes of the conventional cell."]}, "run_times": {"relaxation_and_ground_state": ["The learned potential PET-OMat, first guess at the structure, which DFT may not use (10 atoms): 9 s on 4 vCPUs (AMD EPYC).", "r²SCAN+U single point, 12 runs: from 8 s (10 atoms, 98 k-points, light settings) to 37 s (10 atoms, 432 k-points, spin-polarised) on 4 vCPUs (AMD EPYC), summing to 2.7 min.", "r²SCAN+U single point, 8 runs (spin-polarised): from 13 s (20 atoms, 54 k-points, light settings) to 3.5 min (40 atoms, 128 k-points) on 16 vCPUs (AMD EPYC), summing to 5.6 min.", "r²SCAN+U search for the lowest filling of the orbitals, 2 runs (10 atoms, 3×3×3 k-mesh, spin-polarised, light settings): 7 to 26 s each on 4 vCPUs (AMD EPYC).", "r²SCAN+U relaxation, 2 runs (spin-polarised, 6 steps): 12 s (10 atoms, 98 k-points) and 5.4 min (40 atoms, 128 k-points) on 16 vCPUs (AMD EPYC).", "r²SCAN+U single point with band energies, 2 runs (10 atoms, 8×8×8 k-mesh, spin-polarised): 17 s (bands at 15 k-points) and 18 s (bands at 90 k-points) on 16 vCPUs (AMD EPYC).", "Together these used 3.4 vCPU-hours."]}}